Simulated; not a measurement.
{"material": "amorphous SiO₂/largely crystalline HfO₂ with an oxide layer of Lu, at 3.6×10¹⁴ cations/cm²", "family": "thinner and thicker dipole layers between amorphous silica and largely crystalline hafnia", "design": {"dopant": "Lu", "codopant": null, "share": 50, "cations": 4}, "added_cations_1e14_per_cm2": {"Lu": 3.63}, "method": "Learned potentials made this structure. NEP89 quenched the two films, and PET-MAD relaxed them, and then, with every mass set to 25 u, melted the middle of the stack at 5000 K, held it at 3200 K for 4.5 ps, cooled it to 1400 K in 9 ps and then to 100 K, and relaxed it. r²SCAN at 500 eV (PAW, Γ point, dipole correction) then relaxed it for up to 12 steps, towards 0.12 eV/Å. Atoms tagged 0 stayed where the potentials put them, and those tagged 2 moved as one body. The undoped stacks' and crystalline oxides' values were calculated beforehand in the DFT code, with the same PAW files. A threshold shift is the vacuum step of a blank, which is the same stack with a layer of HfO₂, less this stack's. The blank's layer has as many cations as this one. What HSE06 adds to the blank is taken from a blank with eight. No cell was tested for whether bonds still join the silica to the hafnia.", "check_against_measurements": "At this dose the method failed its check. With La, Al and Y, mean shifts from the blank were 0.165 V off, where predicting no shift gives 0.166, though the three came out in the measured order. From the stack with no layer, which wasn't the check's zero, they were 0.05 V off. The measured values were interpolated or scaled from other doses, and the other elements and quantities are unchecked at this one. No measured shift was compared for Lu.", "limits": "There is no silicon channel, gate metal or fixed charge, and the layer was put at the interface by hand. The potentials have no explicit long-range electrostatics. PET-MAD's energies favour large dipoles more than r²SCAN's do, so it probably exaggerates differences between layers. The slab's free faces can set its gap. The melt's height is fixed by an assumed volume for each oxide, which the added thickness mostly repeats.", "note": "This is one small glass. Its step scatters from glass to glass by 0.6 to 1.2 V, depending on the layer, so only the mean of many is a prediction. A state's shares are as the DFT code divides it among the atoms, and another division would give other shares.", "zero_of_the_shifts": "The blank only adds HfO₂ to HfO₂, which should shift nothing, yet its vacuum step lies 0.21 ± 0.05 V from that of the stack with no layer, for an unknown cause. So the zero of these shifts is unsure by about that much, and those from the blank were mostly more negative than the measured ones. This layer's mean shift is negative from the blank and positive from the stack with no layer, so the calculation doesn't show which way it moves a threshold.", "threshold_shift_of_all_cells_V": {"mean": -0.047, "standard_error": 0.087, "cells": 128, "mean_from_the_stack_with_no_layer": 0.166}, "r2SCAN": {"vacuum_step_hafnia_less_silica_eV": -0.14, "slab_gap_eV": 4.454, "highest_filled_state_shares": {"Si": 0.0, "O": 0.95, "Hf": 0.05, "Lu": 0.0}, "lowest_empty_state_shares": {"Si": 0.25, "O": 0.7, "Hf": 0.01, "Lu": 0.04}, "threshold_shift_V": -1.685, "largest_force_left_eV_per_angstrom": 0.097, "dopants": {"Lu": {"effective_coordination_number": 4.9, "oxygen_bond_angstrom": 2.152, "share_of_its_oxygens_on_Si": 0.8, "share_of_its_oxygens_on_Hf": 0.45}}, "Si_O_Si_bridges": 40, "oxygens_on_one_Si": 16, "O_O_bonds": 0}, "structure_from_the_learned_potentials": {"cell_angstrom": [10.5, 10.5, 28.0], "elements": "Si O Si O O O O O O Si O O Si O O O Si O O O Si O O O Si O O O O O Si O Si Si Si Si Si Si O O O O O Si Si O O O Si O O Si O Si Si O O Si O Si O O O O Si O O O O O Si O O Hf O O O O O O O O Hf Hf O Hf O O Hf O O O O O O O O O Hf Hf Hf Hf Hf Hf Hf O Hf O O O O O Hf Hf Hf Hf O O O Hf O O O Hf O O O Hf O O O O O Hf Hf O O O O Hf O Hf O O O O Lu Lu Lu Lu O O O O", "tags": "0010100110000100011111110000010100001110001101101101011001100100011011102112212211121121212121122212121112211112112122112222112222121221121212211111111111", "positions_angstrom": [[4.132, 8.754, 5.978], [2.688, 8.373, 5.276], [10.077, 6.742, 13.412], [7.721, 10.191, 6.34], [0.614, 6.763, 12.205], [3.812, 10.216, 6.586], [1.936, 1.716, 6.097], [4.648, 2.785, 10.349], [5.697, 5.031, 12.78], [5.612, 3.394, 6.69], [0.353, 2.418, 8.186], [10.269, 0.332, 6.693], [8.254, 7.881, 8.514], [9.253, 2.457, 10.399], [8.756, 3.938, 7.949], [3.432, 5.638, 8.396], [9.342, 2.672, 8.78], [2.325, 2.349, 10.769], [5.67, 7.204, 14.241], [7.122, 3.646, 10.699], [5.784, 5.564, 14.337], [5.547, 5.343, 10.133], [1.026, 4.222, 11.804], [1.353, 6.112, 9.806], [0.407, 1.832, 6.648], [3.043, 1.366, 8.366], [9.001, 9.326, 8.496], [4.945, 4.82, 6.267], [0.233, 7.231, 5.598], [10.144, 7.936, 14.486], [9.237, 6.753, 6.036], [3.413, 7.931, 9.774], [8.638, 3.799, 6.322], [2.546, 6.866, 9.021], [3.883, 5.871, 6.842], [1.753, 7.31, 6.124], [0.512, 5.577, 11.066], [5.697, 8.894, 14.2], [4.295, 0.451, 10.882], [9.83, 2.774, 5.821], [2.514, 5.866, 5.946], [5.71, 3.415, 8.294], [6.001, 1.912, 15.385], [2.949, 10.029, 15.282], [7.04, 8.724, 6.12], [6.902, 9.03, 15.306], [8.483, 6.888, 12.966], [8.46, 1.379, 8.302], [5.758, 3.753, 9.824], [1.939, 8.89, 14.905], [4.424, 7.41, 6.866], [5.853, 0.016, 11.358], [5.634, 8.903, 5.316], [4.755, 5.734, 11.583], [2.512, 3.604, 11.85], [9.16, 6.843, 7.659], [8.917, 5.226, 5.609], [3.543, 1.622, 9.997], [7.662, 7.286, 9.849], [3.354, 1.25, 6.798], [6.888, 8.104, 7.642], [9.498, 5.297, 10.679], [7.098, 3.296, 6.025], [4.581, 2.198, 6.286], [8.854, 0.055, 7.452], [4.451, 9.584, 14.92], [6.322, 9.654, 10.116], [1.863, 7.658, 7.743], [5.88, 9.667, 12.786], [5.246, 7.233, 11.611], [8.007, 2.459, 11.462], [8.114, 7.74, 5.374], [9.068, 1.587, 22.669], [6.838, 1.626, 17.107], [7.689, 5.004, 18.939], [6.259, 1.585, 22.72], [9.069, 5.09, 22.667], [7.803, 8.606, 19.052], [1.329, 3.336, 20.908], [3.824, 8.586, 22.67], [2.547, 5.021, 19.116], [0.065, 1.84, 18.235], [0.677, 8.249, 16.362], [10.363, 10.334, 22.296], [10.454, 2.562, 15.368], [3.692, 3.469, 18.533], [3.819, 1.592, 22.665], [10.229, 5.116, 18.617], [7.696, 1.587, 21.197], [5.605, 0.219, 17.904], [3.86, 6.835, 20.711], [2.573, 8.651, 19.168], [9.075, 8.588, 22.67], [4.794, 8.317, 18.031], [7.284, 5.205, 14.975], [3.816, 5.09, 22.671], [6.258, 5.085, 22.721], [3.854, 3.343, 20.711], [6.471, 4.915, 17.262], [5.113, 6.836, 22.296], [6.602, 8.913, 17.482], [2.448, 5.088, 21.195], [9.305, 3.408, 18.63], [9.115, 6.788, 18.526], [3.332, 6.849, 18.469], [6.579, 3.337, 20.907], [10.366, 6.836, 22.292], [3.201, 3.167, 13.194], [8.075, 10.425, 17.103], [8.027, 1.678, 19.029], [2.546, 1.043, 14.833], [9.105, 3.335, 20.713], [9.02, 3.699, 14.718], [1.235, 1.566, 16.488], [7.696, 5.087, 21.196], [3.783, 10.184, 18.624], [9.108, 10.335, 20.712], [1.01, 5.087, 22.718], [7.143, 6.898, 17.136], [9.522, 10.406, 18.464], [1.009, 1.585, 22.724], [6.265, 8.588, 22.722], [6.582, 10.336, 20.904], [5.109, 3.337, 22.294], [5.614, 3.081, 17.896], [4.78, 5.426, 18.082], [6.584, 6.838, 20.91], [5.116, 10.335, 22.295], [1.332, 10.337, 20.908], [3.859, 10.333, 20.713], [9.634, 6.882, 16.608], [9.109, 6.838, 20.71], [2.834, 10.363, 16.902], [2.452, 8.588, 21.196], [2.445, 1.587, 21.197], [2.984, 1.574, 19.072], [6.963, 1.227, 11.567], [1.335, 6.838, 20.902], [2.78, 2.961, 16.784], [10.359, 3.335, 22.296], [0.239, 10.285, 16.728], [7.701, 8.587, 21.197], [1.016, 8.585, 22.719], [4.885, 4.788, 15.395], [3.354, 5.015, 11.437], [8.165, 3.405, 16.766], [8.148, 7.261, 15.163], [4.063, 2.722, 14.997], [5.458, 7.914, 9.592], [7.688, 5.85, 11.336], [10.011, 5.304, 14.234], [10.297, 8.499, 18.447], [8.438, 3.004, 12.923], [2.101, 7.05, 17.0]]}, "structure_after_r2SCAN": {"cell_angstrom": [10.5, 10.5, 28.0], "elements": "Si O Si O O O O O O Si O O Si O O O Si O O O Si O O O Si O O O O O Si O Si Si Si Si Si Si O O O O O Si Si O O O Si O O Si O Si Si O O Si O Si O O O O Si O O O O O Si O O Hf O O O O O O O O Hf Hf O Hf O O Hf O O O O O O O O O Hf Hf Hf Hf Hf Hf Hf O Hf O O O O O Hf Hf Hf Hf O O O Hf O O O Hf O O O Hf O O O O O Hf Hf O O O O Hf O Hf O O O O Lu Lu Lu Lu O O O O", "tags": "0010100110000100011111110000010100001110001101101101011001100100011011102112212211121121212121122212121112211112112122112222112222121221121212211111111111", "positions_angstrom": [[4.132, 8.754, 5.978], [2.688, 8.373, 5.276], [9.873, 6.958, 13.417], [7.721, 10.191, 6.34], [0.438, 6.943, 12.22], [3.812, 10.216, 6.586], [1.936, 1.716, 6.097], [4.558, 2.925, 10.332], [5.531, 5.221, 12.761], [5.612, 3.394, 6.69], [0.353, 2.418, 8.186], [10.269, 0.332, 6.693], [8.254, 7.881, 8.514], [9.195, 2.524, 10.405], [8.756, 3.938, 7.949], [3.432, 5.638, 8.396], [9.342, 2.672, 8.78], [2.216, 2.552, 10.657], [5.348, 7.484, 14.174], [7.069, 3.751, 10.658], [5.541, 5.852, 14.28], [5.506, 5.436, 10.082], [0.96, 4.413, 11.827], [1.299, 6.225, 9.821], [0.407, 1.832, 6.648], [3.043, 1.366, 8.366], [9.001, 9.326, 8.496], [4.945, 4.82, 6.267], [0.233, 7.231, 5.598], [9.879, 8.199, 14.435], [9.237, 6.753, 6.036], [3.421, 7.941, 9.746], [8.638, 3.799, 6.322], [2.546, 6.866, 9.021], [3.883, 5.871, 6.842], [1.753, 7.31, 6.124], [0.415, 5.75, 11.084], [5.337, 9.173, 14.144], [4.166, 0.606, 10.886], [9.83, 2.774, 5.821], [2.514, 5.866, 5.946], [5.71, 3.415, 8.294], [5.651, 2.228, 15.358], [2.579, 10.433, 15.189], [7.04, 8.724, 6.12], [6.505, 9.356, 15.27], [8.294, 7.073, 12.925], [8.46, 1.379, 8.302], [5.704, 3.845, 9.801], [1.511, 9.334, 14.865], [4.424, 7.41, 6.866], [5.735, 0.21, 11.326], [5.634, 8.903, 5.316], [4.685, 5.902, 11.49], [2.441, 3.796, 11.75], [9.16, 6.843, 7.659], [8.917, 5.226, 5.609], [3.45, 1.761, 9.978], [7.616, 7.395, 9.863], [3.354, 1.25, 6.798], [6.888, 8.104, 7.642], [9.42, 5.437, 10.652], [7.098, 3.296, 6.025], [4.581, 2.198, 6.286], [8.854, 0.055, 7.452], [4.035, 9.885, 14.731], [6.22, 9.895, 10.052], [1.863, 7.658, 7.743], [5.68, 9.853, 12.723], [5.272, 7.37, 11.522], [7.939, 2.596, 11.466], [8.114, 7.74, 5.374], [8.596, 1.997, 22.622], [6.458, 1.999, 17.104], [7.251, 5.4, 18.918], [5.787, 1.995, 22.672], [8.597, 5.499, 22.619], [7.354, 8.999, 19.012], [0.857, 3.746, 20.86], [3.352, 8.996, 22.623], [2.124, 5.434, 19.064], [-0.347, 2.234, 18.268], [0.315, 8.646, 16.346], [9.891, 10.744, 22.248], [10.143, 2.894, 15.466], [3.297, 3.891, 18.496], [3.347, 2.002, 22.618], [9.786, 5.52, 18.567], [7.225, 1.997, 21.149], [5.218, 0.59, 17.87], [3.388, 7.245, 20.663], [2.145, 9.064, 19.108], [8.603, 8.998, 22.622], [4.398, 8.706, 18.018], [7.033, 5.55, 14.927], [3.344, 5.5, 22.623], [5.786, 5.495, 22.673], [3.382, 3.753, 20.663], [6.071, 5.306, 17.231], [4.641, 7.246, 22.249], [6.2, 9.28, 17.425], [1.976, 5.497, 21.147], [8.889, 3.801, 18.603], [8.68, 7.192, 18.485], [2.931, 7.252, 18.439], [6.107, 3.746, 20.859], [9.894, 7.246, 22.244], [3.195, 3.343, 13.047], [7.694, 10.801, 17.059], [7.595, 2.074, 18.992], [2.19, 1.462, 14.806], [8.633, 3.745, 20.665], [8.748, 3.989, 14.74], [0.943, 1.94, 16.612], [7.224, 5.497, 21.148], [3.394, 10.573, 18.59], [8.636, 10.745, 20.665], [0.538, 5.497, 22.67], [6.758, 7.268, 17.071], [9.111, 10.794, 18.452], [0.537, 1.995, 22.676], [5.794, 8.998, 22.674], [6.111, 10.745, 20.857], [4.637, 3.747, 22.246], [5.21, 3.466, 17.851], [4.37, 5.817, 18.029], [6.112, 7.248, 20.862], [4.644, 10.745, 22.247], [0.86, 10.747, 20.86], [3.387, 10.743, 20.666], [9.245, 7.321, 16.581], [8.637, 7.248, 20.662], [2.534, 10.746, 16.82], [1.98, 8.998, 21.149], [1.973, 1.997, 21.149], [2.501, 1.963, 18.975], [6.875, 1.381, 11.585], [0.863, 7.248, 20.855], [2.436, 3.396, 16.749], [9.887, 3.745, 22.249], [-0.084, 10.672, 16.791], [7.229, 8.997, 21.15], [0.544, 8.995, 22.672], [4.613, 5.132, 15.355], [3.27, 5.215, 11.319], [7.786, 3.768, 16.743], [7.83, 7.629, 15.071], [3.75, 3.074, 14.997], [5.457, 8.101, 9.547], [7.59, 5.934, 11.337], [9.818, 5.539, 14.262], [9.864, 8.885, 18.454], [8.296, 3.247, 12.904], [1.739, 7.454, 16.937]]}, "run_times": ["melt and quench of 2 cells with the learned potential PET-MAD, 64 runs (154 atoms): 1,735 to 4,875 s each on 4 vCPUs (AMD EPYC, Intel Xeon).", "r²SCAN relaxation, 128 runs (154 atoms): 93 to 988 s each on 16 vCPUs (AMD EPYC, Intel Xeon).", "HSE06 single point, 4 runs (154 atoms): 385 to 633 s each on 16 vCPUs (AMD EPYC, Intel Xeon)."]}